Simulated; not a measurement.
{"formula": "ScAu2", "space_group": "I4/mmm", "property": "relaxed structure and ground state", "method": {"name": "r²SCAN0", "program": "dft", "in_general": "The crystal is relaxed with density functional theory in a plane-wave PAW code, using r²SCAN0, a hybrid of r²SCAN with a quarter of exact exchange, with spin. DFT starts from a learned potential's guess (PET-MAD or PET-OMat) where that lies near the starting structure, and from the starting structure too where the guess goes far. A few collinear magnetic orders are tried wherever a moment survives, and the relaxation keeps the starting symmetry unless such an order lowers it. All this is at 0 K, for perfectly ordered crystals, without zero-point energy, spin–orbit coupling, a Hubbard U or long-range dispersion forces. Here r²SCAN relaxes each crystal first and searches its magnetic orders. r²SCAN0 then relaxes it again on a coarser k-mesh, and its energy is corrected to the usual mesh by the change that r²SCAN shows between the two. In HSE06, where we tested it, that leaves an error of about 2 meV per atom in an insulator, and up to 20 in a metal. Where both functionals give a crystal no moments and a gap of over 0.15 eV, and r²SCAN shows that the coarser mesh displaces its structure, that is corrected in the same way."}, "notes": ["r²SCAN0 began from r²SCAN's result, and ran on a coarser k-mesh. Its energy is corrected to the usual mesh by the change that r²SCAN shows between the two, which in a metal leaves it uncertain by 5 to 20 meV per atom."], "values": {"volume_Å3_per_atom": 18.12, "density_g_per_cm3": 13.41, "formation_energy_eV_per_atom": -0.894, "band_gap_eV": 0.0, "magnetic_order": "none"}, "structure": {"cell": {"a": 3.515, "c": 8.797}, "sites": [["Sc", "2a", 0, 0, 0], ["Au", "4e", 0, 0, 0.337]], "relaxed_in": "r²SCAN0", "starting_structure": "a calculated one from the Materials Project", "before_relaxation": {"space_group": "I4/mmm", "cell": {"a": 3.544, "c": 8.777}, "sites": [["Sc", "2a", 0, 0, 0], ["Au", "4e", 0, 0, 0.3369]]}}, "notes_on_the_results": {"notes": ["Relaxed ScAu₂: space group I4/mmm, 3 atoms in the primitive cell, 18.12 Å³ per atom, 13.41 g/cm³", "Neighbours: Sc has 10 Au (8 at 2.87 and 2 at 2.96 Å) and 4 Sc at 3.52 Å. Au has 5 Au (1 at 2.87 and 4 at 2.92 Å) and 5 Sc (4 at 2.87 and 1 at 2.96 Å).", "Formation energy: −0.894 eV per atom, from hcp Sc (space group P6_3/mmc, ferromagnetic in the lowest state that our search found in r²SCAN0, unlike the real metal) and fcc Au (space group Fm-3m).", "Magnetism: no moments. No lower state with moments came from a search in r²SCAN.", "r²SCAN had relaxed the crystal to 18.31 Å³ per atom.", "Band gap (r²SCAN0): none, so it is a metal."]}, "run_times": {"this_calculation": ["r²SCAN single point, 6 runs (3 atoms): from 3 s (576 k-points, light settings) to 10 s (4,000 k-points) on 4 vCPUs (AMD EPYC), summing to 34 s.", "r²SCAN relaxation (3 atoms, 864 k-points, 5 steps): 9 s on 4 vCPUs (AMD EPYC).", "r²SCAN relaxation (3 atoms, 4,000 k-points, 5 steps): 11 s on 16 vCPUs (AMD EPYC).", "r²SCAN0 relaxation (3 atoms, 432 k-points, 4 steps): 98 s on 16 vCPUs (Intel Xeon).", "Together these used 32 vCPU-minutes."]}}